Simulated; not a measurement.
{"formula": "V2O2(AsO4)", "space_group": "P2_12_12_1", "property": "effective masses", "method": {"name": "r²SCAN+U without spin–orbit coupling or phonons, as the bare bands' conductivity masses, averaged over each edge's carriers at 300 K", "program": "The DFT code and BoltzTraP2 26.3.1"}, "notes": ["A carrier's mass is the harmonic mean over directions.", "The distance to the next band is the least at one k-point, among the states within 0.1 eV of the edge.", "A density-of-states mass is that of one band with both spins which would hold as many carriers.", "The moments are held in their order, which a real crystal may have lost at 300 K. Another order, even of nearly the same energy, can halve or double a heavy mass.", "Values are capped at 50 mₑ. A heavier mass is only rough, and the interpolation's noise can make it far too light.", "These masses can depend strongly on the U, and with the same U two codes differed by a quarter in one of our tests. Real carriers in such a crystal may hop as small polarons, which are left out.", "Coordinates of k are in the reciprocal axes of the conventional cell.", "The remaining notes are on the crystal's structure and ground state.", "In our tests on oxides, the gap in r²SCAN with a U missed measured ones by 0.5 eV on average, and was about as often too wide as too narrow.", "r²SCAN+U can choose the wrong magnetic order, or give one to a crystal that really has none."], "caution": "Some of these results are doubtful; see the notes after them.", "values": {"electron_mass_mₑ": 5.5, "electron_masses_by_direction_mₑ": {"along a": 2.1, "along b": 16, "along c": "over 50"}, "electron_density_of_states_mass_mₑ": 5.9, "effective_density_of_conduction_states_at_300_K_per_cm3": 3.6e+20, "conduction_bottom_at": "Γ", "distance_to_the_next_conduction_band_of_its_spin_eV": 0.0, "distance_to_the_conduction_bottom_of_the_other_spin_eV": 1.2, "hole_mass_mₑ": 7.2, "hole_masses_by_direction_mₑ": {"along a": 6.4, "along c": 7.0, "along b": 8.5}, "hole_density_of_states_mass_mₑ": 5.7, "effective_density_of_valence_states_at_300_K_per_cm3": 3.4e+20, "valence_top_at": "near k = (0.25, 0, 0)", "distance_to_the_next_valence_band_of_its_spin_eV": 0.0, "distance_to_the_valence_top_of_the_other_spin_eV": 2.07}, "structure": {"cell": {"a": 4.758, "b": 8.849, "c": 9.468}, "sites": [["V", "4a", 0.1021, 0.1668, 0.3929], ["V", "4a", 0.1156, 0.5079, 0.4044], ["As", "4a", 0.1118, 0.1593, 0.8085], ["O", "4a", 0.0828, 0.1557, 0.9838], ["O", "4a", 0.0868, 0.8376, 0.0177], ["O", "4a", 0.1052, 0.5147, 0.0064], ["O", "4a", 0.2071, 0.6626, 0.7727], ["O", "4a", 0.214, 0.6779, 0.2646], ["O", "4a", 0.2158, 0.9989, 0.2519]], "relaxed_in": "r²SCAN+U (U = 1 eV on V)", "starting_structure": "a calculated one from the Materials Project"}, "ground_state": {"method": "r²SCAN+U", "program": "dft", "energy_above_hull_meV_per_atom": 0, "magnetic_order": "ferromagnetic", "kind_of_order_is_decided_in_this_method": false}, "notes_on_the_results": {"notes": ["Electrons, whose edge lies at Γ: 2.15 mₑ along a, 16.2 along b and 56 along c, with a harmonic mean of 5.51. Their density-of-states mass, that of one band with both spins which would hold as many carriers as all their valleys do, is 5.88 mₑ. At the edge's own wavevector, the next band of its spin lies 0.02 eV higher. Among the states within 0.1 eV of the edge, that vertical distance falls to zero. The other spin's edge lies about 1.20 eV higher.", "HSE06 puts the conduction bottom near k = (0.2, 0, 0), so the electrons' masses may differ from these.", "The gap of these bands, 0.88 eV, is well under HSE06's, 2.34, but HSE06 can overstate the gaps of such compounds, so either may be the nearer.", "The remaining notes are on the crystal's structure and ground state.", "The magnetic order is undecided, since the lowest states are too close to rank with confidence."], "on_the_method": {"known_error": "We have no test on magnets or on bands as narrow as its electrons' and holes', whose masses depend strongly on the functional and the U, and whose real carriers often hop as small polarons."}}, "run_times": {"this_property": ["r²SCAN+U single point with band energies, 6 runs (36 atoms, 96 k-points, spin-polarised): from 60 s (bands at 2 k-points) to 5.4 min (bands at 320 k-points) on 16 vCPUs (AMD EPYC), summing to 21 min.", "BoltzTraP2, band interpolation and Boltzmann transport (36 atoms, 12 bands, 440 irreducible k-points): 5 s on 4 vCPUs (AMD EPYC).", "Together these used 5.7 vCPU-hours."]}}